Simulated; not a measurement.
{"formula": "MnInCr2O6", "space_group": "P1", "property": "piezoelectric response", "method": {"name": "r²SCAN+U (U = 1.7 eV on Mn and 1 eV on Cr), from the Berry phases and stresses of strained cells, the Born charges and the vibrations at Γ, at 0 K, with those charges from Berry phases, and with the electronic permittivity in HSE06, in its magnetic order", "program": "dft", "known_error": "In our tests of r²SCAN on three crystals like wurtzite, d₃₃ was 2 to 20% from the measured one, and a soft crystal's coefficients, or those whose electrons' and atoms' parts largely cancel, can be much further off; none of those tests was on a magnet."}, "notes": ["Perturbation theory here doesn't take r²SCAN with spin, so the electronic permittivity, on which k² and g rest in part, is HSE06's. In our tests HSE06's electronic permittivity was 5% below the measured one in MnO, and 7 to 25% below PBEsol+U's in four oxides.", "The coefficients are the independent ones of one domain, in Voigt's notation, with x along a and y in the plane of a and b. e is for a held strain, and d for a free crystal. Both change sign in the inverted crystal.", "The remaining notes are on the crystal's structure and ground state.", "In our tests on oxides, the gap in r²SCAN with a U missed measured ones by 0.5 eV on average, and was about as often too wide as too narrow.", "r²SCAN+U can choose the wrong magnetic order, or give one to a crystal that really has none."], "values": {"largest_longitudinal_e_C_per_m2": 1.04, "largest_longitudinal_d_pC_per_N": 5.5, "largest_shear_d_pC_per_N": 7.9, "size_of_hydrostatic_d_pC_per_N": 2.5, "largest_longitudinal_g_mV_m_per_N": 44.1, "largest_thickness_coupling_k2_percent": 3.3, "largest_shear_thickness_coupling_k2_percent": 4.4, "largest_clamped_film_e31f_C_per_m2": 0.89, "largest_harvesting_figure_GPa": 7.5, "e_C_per_m2": {"e11": -0.37, "e12": 0.52, "e13": 0.19, "e14": -0.29, "e15": -0.02, "e16": -0.2, "e21": -0.09, "e22": 0.05, "e23": -0.14, "e24": 0.09, "e25": 0.11, "e26": 0.38, "e31": -0.1, "e32": 0.02, "e33": -0.93, "e34": -0.36, "e35": 0.02, "e36": 0.01}, "d_pC_per_N": {"d11": -2.8, "d12": 2.7, "d13": 0.6, "d14": -3.3, "d15": -0.6, "d16": -1.3, "d21": -0.5, "d22": 0.8, "d23": -0.7, "d24": 0.3, "d25": 1.2, "d26": 4.4, "d31": 0.6, "d32": 1.8, "d33": -4.8, "d34": -4.4, "d35": 0.4, "d36": 0.7}}, "structure": {"cell": {"a": 5.104, "b": 5.131, "c": 5.41, "alpha": 62.08, "beta": 63.43, "gamma": 61.38}, "sites": [["Mn", "1a", 0, 0, 0], ["In", "1a", 0.491, 0.4871, 0.5351], ["Cr", "1a", 0.2044, 0.2034, 0.3921], ["Cr", "1a", 0.6962, 0.6982, 0.908], ["O", "1a", 0.0674, 0.4019, 0.7084], ["O", "1a", 0.2999, 0.9269, 0.1764], ["O", "1a", 0.4313, 0.8316, 0.6691], ["O", "1a", 0.5749, 0.3242, 0.1839], ["O", "1a", 0.8312, 0.0683, 0.6983], ["O", "1a", 0.9254, 0.5991, 0.182]], "relaxed_in": "r²SCAN+U (U = 1.7 eV on Mn and 1 eV on Cr)", "starting_structure": "a calculated one from the Alexandria database"}, "ground_state": {"method": "r²SCAN+U", "program": "dft", "energy_above_hull_meV_per_atom": 69, "magnetic_order": "antiferromagnetic"}, "notes_on_the_results": {"notes": ["Elastic constants, with the atoms free and no field: C₁₁ = 343, C₁₂ = 167, C₁₃ = 144, C₂₂ = 332, C₂₃ = 139, C₃₃ = 277, C₄₄ = 95.2, C₅₅ = 114 and C₆₆ = 91.4 GPa, among others.", "The longitudinal e is largest in size along (x, y, z) = (−0.08, 0.23, 0.97), at −1.04 C/m². Of that, 0.00 comes from the electrons with the atoms held, and −1.04 from the atoms' shifts.", "A plate's most nearly longitudinal thickness vibration has a coupling k² of up to 3.3%, with the plate's normal along (x, y, z) = (−0.07, 0.25, 0.97). Along it, the static permittivity with the cell held is 13.3, and the stiffness against stretching is 268 GPa. A shear thickness vibration's k² is up to 4.4%, with the normal along (x, y, z) = (0.32, −0.31, 0.89). Its motion is along (x, y, z) = (−0.12, 0.88, 0.47), with an e of 0.68 C/m² in size and a stiffness at zero field of 86.8 GPa. The static permittivity along that normal is 13.1.", "In a film that its substrate holds in the plane, the transverse coefficient e₃₁,f, which is the charge on its faces for a stretch in the plane, is up to 0.89 C/m² in size, with the film's normal along (x, y, z) = (0.98, 0.16, 0.09). With that normal, e₃₁,f is +0.89 C/m² for a stretch along (x, y, z) = (−0.10, 0.89, −0.44), against +0.10 for one across that. Of the +0.89, +0.17 comes from the electrons with the atoms held, and +0.72 from the atoms' shifts. The harvesting figure e₃₁,f²/ε is up to 7.5 GPa, with the normal along (x, y, z) = (0.98, 0.17, 0.11), where the film's relative permittivity is 12.0.", "In size, the largest longitudinal d is 5.5 pC/N, along (x, y, z) = (−0.06, 0.23, 0.97). The largest voltage coefficient g of a plate with electrodes on its faces, which is d over the free crystal's permittivity, both along its normal, is 44.1 mV m/N, along (x, y, z) = (−0.05, 0.27, 0.96). The largest shear coefficient of any cut is 7.9 pC/N in size, with the field along (x, y, z) = (0.33, −0.33, 0.88), and the shear in a plane that contains the field. The hydrostatic coefficient, which is the polarisation that an equal pressure on all sides gives, is 2.5 pC/N in size.", "For comparison, the crystal was relaxed again and calculated wholly in PBEsol, with a U of 2.8 eV on Cr and 3.9 eV on Mn. Its volume there is 0.3% smaller. Its gap on the k-mesh is then 0.92 eV. That gives a largest longitudinal e of 1.06 C/m² and d of 6.1 pC/N. That relaxation, and any run in PBEsol with phonons or Berry phases, count in this record's times, but not in its values."]}, "run_times": {"this_property": ["r²SCAN+U finite-difference Γ-point phonons with their ground state (20 atoms, 108 k-points, spin-polarised): 31 min on 16 vCPUs (Intel Xeon).", "r²SCAN+U single point with Berry-phase polarisation, 74 runs (20 atoms, spin-polarised): from 18 s (168 k-points) to 3.1 min (245 k-points) on 16 vCPUs, summing to 1.8 h.", "HSE06 single point (20 atoms, 48 k-points, spin-polarised): 9.7 min on 16 vCPUs (Intel Xeon).", "HSE06 DFPT permittivity and Born charges with their ground state (20 atoms, 48 k-points, further k-points of its own for the field's response, spin-polarised): 11 min on 32 vCPUs (Intel Xeon).", "PBEsol+U single point, 4 runs (20 atoms, spin-polarised): from 18 s (24 k-points, light settings) to 38 s (48 k-points) on 4 vCPUs (Intel Xeon), summing to 1.8 min.", "PBEsol+U single point, 2 runs (20 atoms, spin-polarised): 39 s (192 k-points) and 79 s (196 k-points) on 16 vCPUs (Intel Xeon).", "PBEsol+U search for the lowest filling of the orbitals, 2 runs (20 atoms, 18 k-points, spin-polarised, light settings): 18 to 26 s each on 4 vCPUs (Intel Xeon).", "PBEsol+U relaxation (20 atoms, 108 k-points, spin-polarised, 6 steps): 42 s on 16 vCPUs (Intel Xeon).", "PBEsol+U single point with band energies, 3 runs (20 atoms, 196 k-points, spin-polarised): from 65 s (bands at 30 k-points) to 1.7 min (bands at 348 k-points) on 16 vCPUs, summing to 4.2 min.", "PBEsol+U DFPT Γ-point phonons, permittivity and Born charges with their ground state (20 atoms, 108 k-points, further k-points of its own for the field's response, spin-polarised): 16 min on 16 vCPUs (Intel Xeon).", "PBEsol+U single point with Berry-phase polarisation, 13 runs (20 atoms, 405 k-points, spin-polarised): 74 s to 4.0 min each on 16 vCPUs, summing to 29 min.", "Together these used 59 vCPU-hours."]}}